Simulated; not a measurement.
{"formula": "SrCa2F6", "space_group": "I4/mmm", "property": "band gap under pressure", "method": {"name": "r²SCAN, from cells of slightly less and more volume with the shape and atoms relaxed, at 0 K", "program": "dft", "known_error": "In our tests of r²SCAN on nine mostly stiff crystals without moments, the gap's dE/d ln V was on average 1.0 eV from the measured one and its dE/dP 7 meV per GPa, though a soft crystal's error per GPa can be many times that."}, "notes": ["The remaining notes are on the crystal's structure and ground state.", "The gap of a halide in r²SCAN is typically 25 to 35% too narrow, by our tests."], "values": {"gap_slope_with_pressure_meV_per_GPa": 60.2, "gap_slope_with_log_volume_eV": -5.05, "least_direct_gap_slope_with_log_volume_eV": -5.12, "hydrostatic_bulk_modulus_GPa": 83.8}, "structure": {"cell": {"a": 3.922, "c": 16.75}, "sites": [["Sr", "2a", 0, 0, 0], ["Ca", "4e", 0, 0, 0.3301], ["F", "4d", 0, 0.5, 0.25], ["F", "8g", 0, 0.5, 0.0893]], "relaxed_in": "r²SCAN", "starting_structure": "a calculated one from the Alexandria database"}, "ground_state": {"method": "r²SCAN", "program": "dft", "energy_above_hull_meV_per_atom": 14, "band_gap_eV": 7.72, "magnetic_order": "none"}, "notes_on_the_results": {"notes": ["With 2% less and more volume (steps of 0.02 in ln V), and the shape and atoms relaxed, the pressure changes by +1.75 and −1.60 GPa, which is a bulk modulus of 83.8 GPa. Each 1% of volume changes a by 0.34% and c by 0.32%.", "The r²SCAN gap changes by +102 meV when squeezed and by −100 meV when stretched, so dE/d ln V is −5.05 eV and dE/dP is 60.2 meV per GPa.", "The least direct gap changes by +103 meV when squeezed and by −102 meV when stretched, so its dE/d ln V is −5.12 eV and its dE/dP is 61.1 meV per GPa."]}, "run_times": {"this_property": ["r²SCAN relaxation in a fixed cell, 5 runs (9 atoms, 400 k-points): from 7 s (3 steps) to 15 s (1 step) on 16 vCPUs (Intel Xeon), summing to 60 s.", "r²SCAN single point with band energies, 3 runs (9 atoms, 64 k-points, bands at 31 k-points): 3 to 6 s each on 4 vCPUs (Intel Xeon), summing to 12 s.", "Together these used 17 vCPU-minutes."]}}